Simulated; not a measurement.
{"formula": "TlHg2InF8", "space_group": "P-1", "property": "relaxed structure and formation energy", "method": {"name": "r²SCAN", "program": "our DFT code", "known_error": "On oxides and halides in our tests, it missed measured formation enthalpies by 0.07 eV per atom and volumes by 1% on average. Its competing phases and elements may have used any of our builds. Put on one zero, their energies agreed within 0.13 meV per atom in nine of ten, but about one magnetic run in fifty ended in another state."}, "notes": ["The values with spin–orbit coupling rest on a further run, with no atom moved. All the others leave it out. In our tests on six compounds, our DFT code and VASP differed by 0.01 eV per atom on average in the coupling's effect on the formation energy.", "The hull is built from a list of measured and predicted phases of these elements, in the same method. Most of those were relaxed by a learned potential and then loosely by DFT, which in a few left the potential's cell as it was.", "Without spin–orbit coupling, which lowers free atoms of Tl, Pb, Bi and Po, the cohesive energy is too high.", "A label such as F1 counts that element's sites, in the structure's order.", "Our list of phases has no other structure of this formula, so none was compared.", "Without spin–orbit coupling, the gap in r²SCAN of a halide of Tl or Pb is typically about 10% too narrow."], "values": {"formation_energy_eV_per_atom": -2.024, "energy_above_hull_meV_per_atom": 60, "cohesive_energy_eV_per_atom": 3.06, "band_gap_eV": 2.01, "gap_is_direct": false, "least_direct_gap_eV": 2.58, "density_g_per_cm3": 7.38, "volume_Å3_per_atom": 16.37, "magnetic_order": "none", "formation_energy_with_spin_orbit_eV_per_atom": -1.998, "band_gap_with_spin_orbit_eV": 2.01, "least_direct_gap_with_spin_orbit_eV": 2.57, "dimensions_of_bonding": 3, "is_polar": false, "nearest_neighbours_Å": {"In–F": 2.05, "Hg–F": 2.12, "Tl–F": 2.65}, "neighbours": {"Tl": "8 F at 2.65 to 2.85 Å", "Hg": "5 F at 2.12 to 2.49 Å [2 more F at 2.81 to 2.89 Å]", "In": "6 F (2 at 2.05, 2 at 2.10 and 2 at 2.15 Å) [InF₆ octahedron, angles 80 to 100°]", "F1 and F2": "1 In at 2.05 to 2.10 Å, 1 Hg at 2.39 to 2.43 Å (In–F–Hg 127 to 146°) and 1 Tl at 2.71 to 2.80 Å", "F3": "1 In at 2.15 Å and 1 Hg at 2.16 Å (In–F–Hg 116°)", "F4": "2 Hg at 2.12 and 2.49 Å and 2 Tl at 2.65 and 2.85 Å"}, "shortest_distances_of_other_pairs_Å": {"Hg–In": 3.66, "Hg–Hg": 3.81, "Tl–In": 3.87, "Tl–Hg": 3.99}, "lowest_mixture_of_other_formulas": [{"formula": "HgF2", "space_group": "Fm-3m", "share_of_atoms": 0.5, "formation_energy_eV_per_atom": -1.614, "structure_is_from": "the Materials Project"}, {"formula": "TlInF4", "space_group": "C2/c", "share_of_atoms": 0.5, "formation_energy_eV_per_atom": -2.555, "structure_is_by_analogy": true}], "energy_above_that_mixture_meV_per_atom": 60}, "structure": {"cell": {"a": 4.665, "b": 5.481, "c": 7.744, "alpha": 96.78, "beta": 92.45, "gamma": 91.22}, "sites": [["Tl", "1a", 0, 0, 0], ["Hg", "2i", 0.4598, 0.4733, 0.7528], ["In", "1b", 0, 0, 0.5], ["F", "2i", 0.0947, 0.7426, 0.2885], ["F", "2i", 0.1329, 0.7803, 0.6829], ["F", "2i", 0.3791, 0.2318, 0.5144], ["F", "2i", 0.4839, 0.2673, 0.0221]], "relaxed_in": "r²SCAN", "before_relaxation": {"source": "a calculated one from the Alexandria database", "space_group": "P-1", "cell": {"a": 4.843, "b": 5.548, "c": 7.794, "alpha": 94.6, "beta": 91.19, "gamma": 90.88}, "sites": [["Tl", "1a", 0, 0, 0], ["Hg", "2i", 0.4709, 0.478, 0.7516], ["In", "1b", 0, 0, 0.5], ["F", "2i", 0.1247, 0.7606, 0.2912], ["F", "2i", 0.1389, 0.7787, 0.6873], ["F", "2i", 0.3583, 0.2418, 0.515], ["F", "2i", 0.4598, 0.2668, 0.024]]}}, "notes_on_the_results": {"notes": ["DFT reaches this structure both by itself and after a learned potential has taken the relaxation's first steps. No distortion of lower symmetry was looked for, except any that an order of spins or orbitals brings, so the crystal may be unstable against one.", "Through its 8 F, Tl shares edges with 2 Tl, 4 Hg and 2 In, and corners with 4 Hg. Through its 5 F, Hg shares edges with 2 Tl and 1 Hg, and corners with 2 Tl and 3 In. Through its 6 F, In shares edges with 2 Tl, and corners with 6 Hg.", "The formation energy is relative to hcp Tl, solid Hg, tetragonal In and F₂ molecules.", "No moments survive from a start with parallel spins.", "The band gap is indirect, from the zone-boundary point k = (0.5, 0, −0.5) to Γ. The least direct gap lies at the zone-boundary point k = (0.5, 0, 0). Here k is in the reciprocal axes of the conventional cell."]}, "run_times": {"relaxation_and_ground_state": ["The learned potential PET-MAD, first guess at the structure, which DFT may not use (12 atoms): 18 s on 4 vCPUs (Intel Xeon).", "Our DFT code, r²SCAN single point, 3 runs (12 atoms): from 13 s (36 k-points) to 22 s (48 k-points, spin-polarised) on 4 vCPUs (Intel Xeon), summing to 57 s.", "Our DFT code, r²SCAN relaxation, 4 runs (12 atoms): from 12 s (32 k-points, 6 steps) to 14 s (32 k-points, 10 steps) on 16 vCPUs (Intel Xeon), summing to 52 s.", "Our DFT code, r²SCAN single point with band energies (12 atoms, 60 k-points, bands at 172 k-points): 11 s on 16 vCPUs (Intel Xeon).", "Our DFT code, r²SCAN single point with band energies (12 atoms, 60 k-points, bands at 44 k-points): 31 s on 4 vCPUs (Intel Xeon).", "Our DFT code, r²SCAN+SOC single point with band energies (12 atoms, 36 k-points, bands at 12 k-points): 16 s on 16 vCPUs (Intel Xeon).", "Together these used 28 vCPU-minutes."]}}